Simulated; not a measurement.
{"formula": "NbCoGa2", "space_group": "P4/mmm", "property": "magnetocrystalline anisotropy and orbital moments", "method": {"name": "r²SCAN with spin–orbit coupling, in the projected form, by second variation, summed by tetrahedra", "program": "dft", "known_error": "On 20 ferromagnetic metals in our tests, given their measured structures and orders, it had the measured easy direction for 16 and the anisotropy constant within a factor of two for 10, but another order can reverse its sign. r²SCAN has no unique form for spins that can tilt. On 60 random magnets with small cells, in the DFT code but with smearing, older PAW data and coarser k-meshes, the spin–orbit part in its multicollinear form, which we trust less, differed from the projected form's by a median of 21%, and had the other sign for 6. In the projected form, second variation came within 10% of self-consistent runs for 56 of the 58 of those that had both."}, "notes": ["The anisotropy is for 0 K, and includes the dipolar energy. We haven't tested the orbital moments against measurements.", "The remaining notes are on the crystal's structure and ground state.", "r²SCAN puts the magnetic metals Cr, Fe and Co too low in energy beside many of their compounds, so one that has been made can seem unstable, most of all where that element is among its competing phases.", "r²SCAN can give a metal moments that are too large, or that the real one lacks, and can choose the wrong order."], "structure": {"cell": {"a": 2.888, "c": 6.697}, "sites": [["Nb", "1a", 0, 0, 0], ["Co", "1b", 0, 0, 0.5], ["Ga", "2h", 0.5, 0.5, 0.2931]], "relaxed_in": "r²SCAN", "starting_structure": "a calculated one from the Alexandria database"}, "values": {"anisotropy_constant_MJ_per_m3": -0.12, "anisotropy_energy_meV_per_magnetic_atom": -0.043, "easy_plane_at_right_angles_to": "c", "direction_is_clear_of_the_k_point_error": true, "orbital_moments_μB": {"spins along c": {"Co": 0.03}, "spins along a": {"Co": 0.03}}}, "ground_state": {"method": "r²SCAN", "program": "dft", "energy_above_hull_meV_per_atom": 91, "magnetic_order": "antiferromagnetic"}, "notes_on_the_results": {"notes": ["In the calculated order, spins are parallel out to 6.46 Å, and opposed in all of the Co–Co pairs at 6.70 Å and in all at 7.29 Å. The real crystal's pattern can be another.", "Spin–orbit coupling is added to the collinear state by second variation. In r²SCAN the spin moments within atomic spheres are Co ±0.90 μB.", "The spins lie in the plane at right angles to c. Along c they cost 0.043 meV per magnetic atom more, so K = −0.124 MJ/m³, to within about 0.009 from the k-points and how they are summed.", "In meV per magnetic atom, the energy along a less that along c is made of −0.040 from spin–orbit coupling in second variation with smearing, +0.006 from removing the smearing and −0.009 from the dipolar fields between the atoms (without a sample's shape). Half the change in each element's spin–orbit energy is Nb −0.034, Co −0.007, Ga −0.001. That splits what two elements cause together equally between them, and would add up to the first part if second order were exact.", "Orbital moments are means over a site's atoms, projected on orthogonalised (Löwdin) atomic orbitals, in second variation, and positive where parallel to the atom's spin.", "The dipolar part is summed over the spin density of the run without spin–orbit coupling. It leaves out each atom's field on itself, taking an atom to be all the points that lie nearest to it. With touching spheres as the atoms, it would be −0.0087 meV per magnetic atom, in place of −0.0089.", "In its projected form, r²SCAN sees the spin density only along the direction that is being tested, so a tilt of the spins away from that direction has no exchange field.", "The finest k-mesh has 4,056 points. The directions' energies are summed on it by tetrahedra, which have no smearing but converge more slowly with the k-mesh. The density, the spin and orbital moments and the elements' shares have a Gaussian smearing of 0.1 eV. The PAW data and the cutoff, of 561 eV, are the defaults of the DFT code."]}, "run_times": {"this_property": ["r²SCAN single point (8 atoms, 507 k-points, spin-polarised): 26 s on 4 vCPUs (Intel Xeon).", "NumPy and SciPy, dipolar sum over the spin density: 5 s on 4 vCPUs (Intel Xeon).", "r²SCAN single point with force-theorem magnetic anisotropy, continued from the converged state (8 atoms, 507 k-points, 4,056-point k-mesh for the non-self-consistent bands, spin-polarised): 3.3 min on 4 vCPUs (Intel Xeon).", "Together these used 15 vCPU-minutes."]}}